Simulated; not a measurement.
{"formula": "Hf2GeC", "space_group": "P6_3/mmc", "property": "optical response and colour of a metal", "method": {"name": "r²SCAN", "program": "dft", "known_error": "In our tests on 21 metals, its reflectance near 633 nm missed the measured one by 4 percentage points in the median, but by 19 to 28 in copper, TiN and AuAl₂, and in an earlier test by 38 in VN."}, "notes": ["The spectrum is that of independent particles, without local fields or spin–orbit coupling. The free electrons' damping isn't calculated, but taken as 0.1 eV. The transitions between bands are smeared by 0.1 eV, and their lifetimes, which would smooth peaks and dips, are left out.", "A reflectance is a flat surface's at normal incidence, and the colour is that of its mirror reflection in daylight. They and ε are means over polarisations. The film is free-standing and has that mean ε, and the sunlight is AM1.5G. The sphere is far smaller than the wavelength, and a value for a range is a mean over photon energy.", "The lowest plasmon is taken as the first energy at which ε₁ rises through zero with an ε₂ under 2, or under 5 if that zero is sharp. The strongest peak of energy loss can lie far higher. Over 8 eV ε₁ often grazes zero, so the plasmon can be many eV wide, and another zero could have counted. Its energy hasn't been tested against measurement."], "structure": {"cell": {"a": 3.294, "c": 13.472}, "sites": [["Hf", "4f", "1/3", "2/3", 0.5928], ["Ge", "2c", "1/3", "2/3", 0.25], ["C", "2a", 0, 0, 0]], "relaxed_in": "r²SCAN", "starting_structure": "a calculated one, made by putting other elements into a structure from the Materials Project or the Crystallography Open Database and relaxing it with the learned potential PET-OMat"}, "values": {"unscreened_plasma_energy_of_free_electrons_eV": 5.06, "least_unscreened_plasma_energy_over_polarisations_eV": 4.39, "polarisation_of_plasmon_and_onset": "across c", "lowest_plasmon_eV": 20.04, "interband_onset_eV": null, "reflectance_percent": {"450 nm": 51, "550 nm": 51, "633 nm": 51, "650 nm": 51}, "permittivity_at_633_nm": {"ε1": 4.4, "ε2": 21}, "interband_ε2": {"0.5 eV": 36, "0.75 eV": 22, "1 eV": 17, "1.25 eV": 17, "1.5 eV": 17, "2 eV": 20, "3 eV": 14, "5 eV": 7.9}, "colour_CIELAB": {"L*": 77, "a*": 0, "b*": 0, "C*": 0}, "sunlight_absorbed_by_an_opaque_piece_percent": 45, "daylight_through_a_10_nm_film_percent": 23, "width_of_hyperbolic_range_eV": 0.0, "absorption_of_a_small_sphere_in_water_um2_per_um3": {"400 to 700 nm": 13, "700 to 1350 nm": 7.0}, "mean_interband_ε2_from_800_to_2500_nm": 20}, "ground_state": {"method": "r²SCAN", "program": "dft", "energy_above_hull_meV_per_atom": 24, "magnetic_order": "none"}, "notes_on_the_results": {"notes": ["The free electrons' plasma energy is 5.06 eV (5.4 across c and 4.4 along c). The plasmon is given for light polarised across c, where the crystal conducts best. That polarisation's ε₁ first rises through zero at 1.31 eV, but with an ε₂ of 22 that is too damped to count as a plasmon. The lowest zero that is sharp, or has little loss, is the plasmon at 20.04 eV.", "For light polarised across c, the ε₂ of the transitions between bands is already over 1 at 0.3 eV, the lowest energy that is looked at, so no onset is given. A clear window, in which it stays under 1 just above the plasmon, is looked for only where the plasmon lies under 5 eV.", "At 633 nm, by axis, ε is 1.8 + 24i across c and 9.8 + 13i along c. Depending on the polarisation, it reflects 56% across c and 42% along c, a contrast of 14 points.", "The absorption of a small sphere of it in water has no strong, clear peak between 0.5 and 5 eV, but rises to 57 μm² per μm³ by 5 eV. The sphere's plasmon needs ε₁ near −3.5 and a small ε₂.", "From 2.12 eV to 6.07 eV, ε₁ is negative for one polarisation and positive for another, and that is the widest of several such stretches. But to count as hyperbolic it has to be larger in size than ε₂ in both, and no such range is 0.05 eV wide. Within that stretch it comes nearest at 3.00 eV, where ε is −4.2 + 14i across c and 5.0 + 15i along c."]}, "run_times": {"this_property": ["r²SCAN single point with independent-particle optics (8 atoms, 676 k-points, 131 bands, k·p interpolation between the k-points): 1.7 min on 4 vCPUs (AMD EPYC)."]}}